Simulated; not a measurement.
{"formula": "Hf2TiNiRh2Al3", "space_group": "Amm2", "property": "orbital make-up of the electronic states", "method": {"name": "r²SCAN, with Löwdin's projections of the states", "program": "our DFT code", "known_error": "In our tests on 61 crystals, our DFT code and VASP agreed within 0.05 eV on a centre and 1 point on a share nine times in ten, but another choice of orbitals often changes a share by 10 to 60% of itself, and typically moves a centre by 0.1 eV, or by 0.3 for an early metal's d and 0.7 for a metal's p."}, "notes": ["Our DFT code projects the states on free atoms' orbitals, made orthogonal by Löwdin's method, and our own script averages over energy, so counts and shares are approximate.", "A shell's centre is the mean energy of the middle 80% of its filled states, over all its element's atoms, and its marks are the means around their 10% and 90% points. Its count includes its share of the bonds, so a formally empty shell has one too.", "Energies are from the Fermi level, and states are counted down to −12 eV, or −17 for Hf 5d, Ti 3d and Al 3p. A shell may have gaps between its marks, so its centre is a mean and needn't be a level. Weight in a distant band can pull a mark far out, and the centre too.", "Densities of states are of both spins, and are converged to about 5%, except beside narrow peaks and in dips. Those at the Fermi level are averaged over about 0.1 eV, so beside a steep edge they take in its tail.", "The rest of the states lies in shells that aren't named, such as most elements' outer s, or in no orbital, as between the atoms. Most metals' empty p shells aren't projected on, so their neighbours' counts and shares take in part of that weight.", "These states are calculated without spin–orbit coupling, which would split Hf 5d."], "values": {"filled_shells": {"Hf 5d": {"electrons_per_atom": 3.0, "centre_eV": -2.66, "lower_mark_eV": -5.4, "upper_mark_eV": -0.4}, "Ti 3d": {"electrons_per_atom": 2.8, "centre_eV": -1.97, "lower_mark_eV": -4.5, "upper_mark_eV": -0.3}, "Ni 3d": {"electrons_per_atom": 8.9, "centre_eV": -2.28, "lower_mark_eV": -3.5, "upper_mark_eV": -1.1}, "Rh 4d": {"electrons_per_atom": 8.3, "centre_eV": -3.2, "lower_mark_eV": -4.5, "upper_mark_eV": -1.8}, "Al 3p": {"electrons_per_atom": 2.4, "centre_eV": -3.09, "lower_mark_eV": -6.4, "upper_mark_eV": -0.5}}, "states_at_the_fermi_level_per_eV_per_atom": 0.37, "mean_states_per_eV_per_atom_in_ranges_from_the_fermi_level": {"−1.5 to 0 eV": 0.66, "−0.3 to 0 eV": 0.66, "0 to 0.3 eV": 0.28, "0 to 1.5 eV": 0.57}, "shares_at_the_fermi_level_percent": {"Hf 5d": 26, "Al 3p": 23, "Rh 4d": 18, "Ti 3d": 17, "Ni 3d": 8, "the rest": 8}, "states_at_the_fermi_level_per_eV_per_atom_of_its_element": {"Hf 5d": 0.44, "Ti 3d": 0.58, "Ni 3d": 0.28, "Rh 4d": 0.3, "Al 3p": 0.26}}, "structure": {"cell": {"a": 3.197, "b": 12.367, "c": 7.189}, "sites": [["Hf", "4d", 0, 0.1992, 0], ["Ti", "2a", 0, 0, 0.4065], ["Ni", "2a", 0, 0, 0.8054], ["Rh", "4e", 0.5, 0.1628, 0.3048], ["Al", "2b", 0.5, 0, 0.0631], ["Al", "4e", 0.5, 0.1237, 0.6706]], "relaxed_in": "r²SCAN", "starting_structure": "a calculated one from the Open Quantum Materials Database"}, "ground_state": {"method": "r²SCAN", "program": "our DFT code", "energy_above_hull_meV_per_atom": 31, "magnetic_order": "none"}, "notes_on_the_results": {"notes": ["Within 1.5 eV of the Fermi level the density of states, per eV and atom and averaged over about 0.1 eV, is highest (0.98) at +1.45 eV. Within 1.5 eV of the Fermi level it is lowest (0.29) at +0.15 eV."]}, "run_times": {"this_property": ["Our DFT code, r²SCAN single point with density of states (9 atoms, 396 k-points, 2,541-point k-mesh for the density of states): 41 s on 16 vCPUs (AMD EPYC)."]}}